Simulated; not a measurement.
{"material": "amorphous SiO₂/largely crystalline HfO₂ with an oxide layer of 50% Mg and 50% Tm, at 3.6×10¹⁴ cations/cm²", "family": "thinner and thicker dipole layers between amorphous silica and largely crystalline hafnia", "design": {"dopant": "Mg", "codopant": "Tm", "share": 50, "cations": 4}, "added_cations_1e14_per_cm2": {"Mg": 1.81, "Tm": 1.81}, "method": "Learned potentials made this structure. NEP89 quenched the two films, and PET-MAD relaxed them, and then, with every mass set to 25 u, melted the middle of the stack at 5000 K, held it at 3200 K for 4.5 ps, cooled it to 1400 K in 9 ps and then to 100 K, and relaxed it. r²SCAN in our DFT code at 500 eV (PAW, Γ point, dipole correction) then relaxed it for up to 12 steps, towards 0.12 eV/Å. Atoms tagged 0 stayed where the potentials put them, and those tagged 2 moved as one body. The undoped stacks' and crystalline oxides' values were calculated beforehand in our DFT code, with the same PAW files. A threshold shift is the vacuum step of a blank, which is the same stack with a layer of HfO₂, less this stack's. The learned potential is poor for open 4f shells, so it melted Lu in place of Tm, and only the DFT relaxation tells the two apart. There Tm is trivalent, with its 4f electrons held in the core, so their levels are left out of the gap. The blank's layer has as many cations as this one. What HSE06 adds to the blank is taken from a blank with eight. No cell was tested for whether bonds still join the silica to the hafnia.", "check_against_measurements": "At this dose the method failed its check. With La, Al and Y, mean shifts from the blank were 0.165 V off, where predicting no shift gives 0.166, though the three came out in the measured order. From the stack with no layer, which wasn't the check's zero, they were 0.05 V off. The measured values were interpolated or scaled from other doses, and the other elements and quantities are unchecked at this one. Measured with Mg alone, in other stacks: −0.2 V (Ritzenthaler et al., ICICDT 2015) and −0.5 V (Sato et al., VLSI Symposium 2008), both at unknown doses. No measured shift was compared for Tm.", "limits": "There is no silicon channel, gate metal or fixed charge, and the layer was put at the interface by hand. The potentials have no explicit long-range electrostatics. PET-MAD's energies favour large dipoles more than r²SCAN's do, so it probably exaggerates differences between layers. The slab's free faces can set its gap. The melt's height is fixed by an assumed volume for each oxide, which the added thickness mostly repeats.", "note": "This is one small glass. Its step scatters from glass to glass by 0.6 to 1.2 V, depending on the layer, so only the mean of many is a prediction. A state's shares are as our DFT code divides it among the atoms, and another division would give other shares.", "caution": "Some of these results are doubtful; see the notes after them.", "zero_of_the_shifts": "The blank only adds HfO₂ to HfO₂, which should shift nothing, yet its vacuum step lies 0.21 ± 0.05 V from that of the stack with no layer, for an unknown cause. So the zero of these shifts is unsure by about that much, and those from the blank were mostly more negative than the measured ones.", "threshold_shift_of_all_cells_V": {"mean": -0.26, "standard_error": 0.084, "cells": 127, "mean_from_the_stack_with_no_layer": -0.047}, "r2SCAN": {"vacuum_step_hafnia_less_silica_eV": -1.125, "slab_gap_eV": 4.241, "highest_filled_state_shares": {"Si": 0.0, "O": 0.95, "Hf": 0.04, "Mg": 0.0, "Tm": 0.0}, "lowest_empty_state_shares": {"Si": 0.0, "O": 0.4, "Hf": 0.59, "Mg": 0.0, "Tm": 0.0}, "threshold_shift_V": -0.277, "largest_force_left_eV_per_angstrom": 0.113, "dopants": {"Mg": {"effective_coordination_number": 3.63, "oxygen_bond_angstrom": 1.999, "share_of_its_oxygens_on_Si": 0.62, "share_of_its_oxygens_on_Hf": 0.5}, "Tm": {"effective_coordination_number": 5.58, "oxygen_bond_angstrom": 2.216, "share_of_its_oxygens_on_Si": 0.42, "share_of_its_oxygens_on_Hf": 0.75}}, "Si_O_Si_bridges": 43, "oxygens_on_one_Si": 10, "O_O_bonds": 0}, "structure_from_the_learned_potentials": {"cell_angstrom": [10.5, 10.5, 28.0], "elements": "Si O O Si Si Si Si O O Si Si O Si O O O O O O Si O O Si O O O O Si O Si O Si O O O O O O Si O O O Si O Si O Si Si O Si O Si Si O O Si O O O O O O O Si O Si O O O O O O O O O Hf Hf Hf O O O Hf O Hf O Hf O Hf Hf Hf O O O Hf O O Hf Hf O O Hf Hf O O O Hf O O Hf O O Hf O O O O O Hf Hf O O Hf O O Hf O O Hf Hf O O O O O O O O O O O Hf O O O O O Mg Tm O Tm Mg O O", "tags": "000110000011010101110110011001011111011101001111100011011110010010101010121212222212222122112112112121211122111211212122112212222111211211211122111111111", "positions_angstrom": [[0.76, 0.581, 6.075], [4.452, 4.374, 8.241], [8.65, 3.185, 6.964], [6.214, 1.902, 13.155], [8.8, 3.812, 10.431], [4.683, 7.5, 6.774], [5.706, 1.906, 6.168], [0.191, 9.733, 6.782], [2.17, 0.05, 5.422], [8.631, 1.666, 6.375], [6.541, 5.794, 10.41], [5.008, 5.962, 10.033], [9.533, 9.768, 7.924], [0.502, 5.834, 13.279], [4.379, 6.017, 6.162], [2.15, 7.643, 14.577], [1.183, 1.844, 7.0], [0.972, 1.358, 10.84], [7.236, 4.334, 10.351], [7.553, 7.697, 12.401], [5.341, 3.475, 5.903], [5.984, 10.374, 9.533], [3.76, 7.745, 14.774], [3.704, 10.429, 7.678], [3.813, 7.754, 8.13], [4.945, 1.181, 14.041], [8.366, 5.481, 13.9], [9.352, 4.511, 7.568], [2.787, 3.875, 6.264], [0.803, 6.74, 14.623], [4.206, 8.718, 5.784], [9.477, 5.722, 12.73], [10.332, 10.235, 9.265], [6.419, 0.667, 16.33], [7.29, 8.004, 13.939], [6.707, 8.851, 11.573], [7.197, 1.58, 5.625], [8.571, 10.453, 10.936], [3.214, 4.242, 9.454], [6.55, 6.398, 11.971], [8.646, 0.603, 7.617], [3.144, 3.307, 10.867], [1.56, 3.396, 7.212], [2.054, 3.38, 8.757], [3.739, 7.002, 9.619], [2.715, 0.513, 15.007], [3.597, 0.266, 13.7], [2.627, 1.697, 10.933], [3.654, 8.06, 10.777], [7.62, 7.162, 7.923], [9.89, 1.242, 5.382], [4.726, 0.668, 8.708], [6.931, 10.359, 10.881], [5.831, 3.393, 12.787], [8.622, 8.436, 7.92], [9.922, 0.846, 10.387], [7.332, 6.849, 9.48], [3.647, 1.112, 9.817], [5.634, 3.346, 15.627], [9.582, 4.357, 9.164], [0.354, 4.46, 6.933], [3.025, 0.865, 12.309], [4.675, 0.869, 5.448], [4.265, 4.461, 6.617], [9.056, 2.228, 10.351], [3.661, 10.243, 6.052], [2.648, 5.77, 9.617], [8.454, 5.859, 7.339], [4.082, 9.149, 13.76], [5.608, 1.663, 7.785], [9.454, 4.452, 11.747], [6.298, 7.531, 7.036], [1.007, 10.192, 17.516], [6.588, 1.604, 22.616], [9.02, 7.147, 11.985], [5.149, 1.603, 21.09], [8.29, 1.844, 15.84], [10.405, 5.098, 21.086], [6.262, 10.352, 20.803], [9.032, 5.097, 22.554], [3.736, 6.858, 20.611], [10.4, 1.602, 21.087], [0.018, 1.94, 15.021], [5.147, 8.604, 21.096], [3.734, 10.356, 20.608], [7.735, 10.351, 22.188], [8.994, 3.343, 20.603], [3.961, 6.917, 18.338], [7.738, 6.85, 22.188], [7.738, 3.348, 22.186], [7.582, 1.793, 13.997], [10.031, 7.688, 14.814], [3.776, 8.608, 22.568], [9.302, 3.572, 18.438], [2.784, 2.956, 16.325], [8.988, 6.853, 20.603], [2.68, 10.185, 18.623], [6.089, 9.504, 17.406], [1.336, 8.603, 22.615], [7.764, 5.162, 18.574], [2.485, 6.853, 22.193], [6.279, 4.172, 17.51], [6.271, 3.351, 20.795], [9.892, 1.626, 19.014], [2.361, 1.559, 19.095], [2.821, 3.34, 18.467], [1.021, 3.35, 20.795], [6.593, 5.099, 22.616], [0.801, 3.545, 15.877], [2.366, 8.125, 18.591], [9.279, 3.674, 16.34], [2.487, 3.35, 22.189], [10.294, 5.247, 19.082], [10.074, 8.375, 19.003], [1.014, 6.852, 20.802], [7.701, 9.363, 18.583], [1.012, 10.354, 20.802], [8.205, 7.199, 18.646], [2.483, 10.354, 22.192], [9.028, 8.603, 22.558], [4.559, 6.652, 13.878], [8.183, 6.941, 15.462], [3.778, 1.603, 22.564], [3.743, 3.349, 20.607], [4.495, 1.754, 16.173], [6.263, 6.854, 20.804], [1.341, 5.1, 22.615], [10.399, 8.603, 21.088], [5.154, 5.1, 21.091], [5.13, 5.302, 18.845], [0.818, 3.36, 17.801], [5.088, 8.54, 18.967], [8.984, 10.353, 20.601], [4.18, 7.721, 16.339], [4.742, 2.733, 18.001], [6.588, 8.602, 22.618], [2.577, 5.432, 18.225], [9.334, 6.832, 17.126], [1.335, 1.606, 22.617], [7.562, 2.612, 17.73], [9.574, 10.285, 18.354], [6.957, 7.825, 16.828], [3.781, 5.102, 22.56], [9.028, 1.597, 22.561], [1.009, 5.644, 15.821], [6.85, 5.463, 16.003], [0.79, 0.3, 15.678], [0.833, 6.698, 17.99], [9.166, 0.174, 16.444], [6.037, 4.967, 14.097], [4.796, 7.918, 12.257], [4.171, 0.03, 17.383], [6.265, 0.958, 11.838]]}, "structure_after_r2SCAN": {"cell_angstrom": [10.5, 10.5, 28.0], "elements": "Si O O Si Si Si Si O O Si Si O Si O O O O O O Si O O Si O O O O Si O Si O Si O O O O O O Si O O O Si O Si O Si Si O Si O Si Si O O Si O O O O O O O Si O Si O O O O O O O O O Hf Hf Hf O O O Hf O Hf O Hf O Hf Hf Hf O O O Hf O O Hf Hf O O Hf Hf O O O Hf O O Hf O O Hf O O O O O Hf Hf O O Hf O O Hf O O Hf Hf O O O O O O O O O O O Hf O O O O O Mg Tm O Tm Mg O O", "tags": "000110000011010101110110011001011111011101001111100011011110010010101010121212222212222122112112112121211122111211212122112212222111211211211122111111111", "positions_angstrom": [[0.76, 0.581, 6.075], [4.452, 4.374, 8.241], [8.65, 3.185, 6.964], [6.288, 2.303, 13.135], [8.864, 3.959, 10.524], [4.683, 7.5, 6.774], [5.706, 1.906, 6.168], [0.191, 9.733, 6.782], [2.17, 0.05, 5.422], [8.631, 1.666, 6.375], [6.545, 5.885, 10.463], [5.016, 6.0, 10.045], [9.533, 9.768, 7.924], [0.546, 6.206, 13.302], [4.379, 6.017, 6.162], [2.171, 8.185, 14.409], [1.183, 1.844, 7.0], [1.008, 1.405, 10.832], [7.291, 4.448, 10.433], [7.551, 7.93, 12.36], [5.341, 3.475, 5.903], [5.981, 10.506, 9.597], [3.771, 8.213, 14.748], [3.704, 10.429, 7.678], [3.813, 7.754, 8.13], [5.022, 1.638, 14.069], [8.424, 5.862, 13.938], [9.352, 4.511, 7.568], [2.787, 3.875, 6.264], [0.831, 7.281, 14.536], [4.206, 8.718, 5.784], [9.518, 6.034, 12.744], [10.295, 10.315, 9.27], [6.549, 1.394, 16.376], [7.266, 8.315, 13.875], [6.656, 9.062, 11.557], [7.197, 1.58, 5.625], [8.578, 10.586, 10.968], [3.214, 4.282, 9.432], [6.574, 6.598, 11.972], [8.646, 0.603, 7.617], [3.183, 3.388, 10.842], [1.56, 3.396, 7.212], [2.054, 3.38, 8.757], [3.741, 7.035, 9.636], [2.776, 1.058, 15.031], [3.678, 0.707, 13.766], [2.648, 1.795, 10.907], [3.647, 8.132, 10.754], [7.62, 7.162, 7.923], [9.89, 1.242, 5.382], [4.726, 0.668, 8.708], [6.938, 10.581, 10.933], [5.843, 3.782, 12.766], [8.622, 8.436, 7.92], [9.94, 0.943, 10.412], [7.327, 6.901, 9.48], [3.636, 1.152, 9.796], [5.826, 3.904, 15.626], [9.582, 4.357, 9.164], [0.354, 4.46, 6.933], [3.082, 1.117, 12.331], [4.675, 0.869, 5.448], [4.265, 4.461, 6.617], [9.137, 2.369, 10.541], [3.661, 10.243, 6.052], [2.649, 5.806, 9.593], [8.454, 5.859, 7.339], [4.175, 9.607, 13.809], [5.608, 1.663, 7.785], [9.522, 4.74, 11.772], [6.298, 7.531, 7.036], [1.122, 10.992, 17.55], [6.712, 2.413, 22.614], [9.025, 7.412, 11.932], [5.274, 2.412, 21.088], [8.364, 2.559, 15.821], [10.53, 5.907, 21.084], [6.386, 11.161, 20.801], [9.157, 5.906, 22.552], [3.86, 7.667, 20.609], [10.524, 2.412, 21.085], [0.095, 2.636, 15.02], [5.272, 9.413, 21.094], [3.858, 11.165, 20.606], [7.859, 11.16, 22.186], [9.118, 4.152, 20.601], [4.076, 7.656, 18.363], [7.862, 7.66, 22.186], [7.863, 4.157, 22.184], [7.668, 2.295, 13.97], [10.024, 8.183, 14.629], [3.901, 9.417, 22.566], [9.432, 4.345, 18.423], [2.887, 3.628, 16.3], [9.112, 7.662, 20.602], [2.801, 10.954, 18.641], [6.263, 10.221, 17.429], [1.46, 9.412, 22.613], [7.868, 5.919, 18.527], [2.609, 7.662, 22.191], [6.38, 4.877, 17.529], [6.395, 4.16, 20.793], [10.022, 2.418, 19.014], [2.481, 2.338, 19.114], [2.932, 4.101, 18.454], [1.146, 4.16, 20.793], [6.718, 5.908, 22.614], [0.902, 4.238, 15.848], [2.499, 8.91, 18.6], [9.387, 4.412, 16.318], [2.611, 4.16, 22.187], [10.361, 6.076, 19.066], [10.224, 9.152, 18.993], [1.138, 7.662, 20.8], [7.846, 10.072, 18.603], [1.136, 11.163, 20.8], [8.367, 7.937, 18.643], [2.607, 11.163, 22.19], [9.153, 9.412, 22.557], [4.553, 7.093, 13.873], [8.228, 7.484, 15.468], [3.902, 2.412, 22.562], [3.868, 4.158, 20.605], [4.596, 2.407, 16.183], [6.387, 7.663, 20.803], [1.466, 5.909, 22.613], [10.523, 9.412, 21.086], [5.278, 5.909, 21.09], [5.247, 6.046, 18.861], [0.936, 4.157, 17.784], [5.223, 9.287, 18.958], [9.109, 11.162, 20.599], [4.122, 8.226, 16.317], [4.845, 3.456, 17.992], [6.713, 9.411, 22.616], [2.674, 6.191, 18.301], [9.456, 7.621, 17.076], [1.46, 2.415, 22.615], [7.698, 3.36, 17.736], [9.699, 11.065, 18.379], [7.059, 8.536, 16.785], [3.906, 5.911, 22.558], [9.152, 2.407, 22.559], [1.104, 6.33, 15.831], [6.811, 6.131, 15.985], [0.873, 1.014, 15.693], [0.963, 7.478, 17.958], [9.254, 0.918, 16.478], [6.1, 5.434, 14.059], [4.761, 8.3, 12.245], [4.298, 0.727, 17.387], [6.349, 1.241, 11.883]]}, "notes_on_the_results": {"known_limit": "Where our DFT code holds a lanthanide's 4f shell in the core, it uses pslibrary's PAW files with an added f projector. That projector was set by agreement with VASP, so a repeat in VASP isn't wholly independent. "}, "run_times": ["melt and quench of 2 cells with the learned potential PET-MAD, 64 runs (153 atoms): 1,889 to 3,567 s each on 4 vCPUs (AMD EPYC, Intel Xeon).", "r²SCAN relaxation in our DFT code, 128 runs (153 atoms): 100 to 646 s each on 16 vCPUs (AMD EPYC, Intel Xeon).", "HSE06 single point in our DFT code, 4 runs (153 atoms): 414 to 759 s each on 16 vCPUs (AMD EPYC)."]}